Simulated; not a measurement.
{"step": "CH3CH(CH3)OH* → CH3CH(CH3)O* + H*", "covered_by": "PF3*, 4 in the cell, or 3.6 a nm²", "face": "Mo(110)", "about": "Part of a network of reactions for the thermal atomic layer deposition of Mo on itself. The slab was cut from the crystal at rev-vdW-DF2's lattice (a = 3.149 Å), and is 6.7 Å thick, with its lowest 50% of atoms held. In rev-vdW-DF2's tests of this slab with Cl, CO and an adatom, a finer k-mesh than the energies' moved an energy of adsorption by up to 0.03 eV (1.5%), a wider cell (where the site was the same) by 0.02 eV (0.8%), and more held layers by 0.02 eV (0.9%), where the percentages are of those energies' mean size. ", "method": "Plane-wave PAW DFT in our DFT code. rev-vdW-DF2 made the structures and vibrations, from starts that learned potentials proposed, and r²SCAN+rVV10, optB88-vdW and RPBE are single points on those structures. optB88-vdW is close kin to rev-vdW-DF2, so their agreement shows little. RPBE has no dispersion, so it binds large fragments too weakly, to the slab and to each other. A star marks what is adsorbed. Energies are electronic, with no zero-point energy unless they say so. PET-MAD ran with D3 dispersion. The slab is Mo64, with its lowest 32 atoms held, in a cell of 1.12 nm² by 25 Å, with a dipole correction. Its k-mesh is 2×2 shifted for structures and 3×3 for energies, which are extrapolated from a Gaussian smearing of 0.2 eV. Each energy had a search for lower electronic states. rev-vdW-DF2's also tested for a magnet, and the other methods have spin only where it found one. In a bond or a structure the slab's atoms are marked (s) and the layer's (l), and z is from the slab's highest atom under the layer alone. Atoms count as bonded within 1.22 times the sum of their covalent radii plus 0.1 Å, and hollows of different stacking aren't told apart. Wavenumbers are with the slab held still, so by the reduced mass the stretch of a bond to one of its atoms is too low, by up to about half where that atom is much the lighter. The layer is held still too, so the stretch of a heavy atom's bond to one of its light atoms can be several times too low. The layer's copies are spectators, and whatever the equation names is added to them. Every structure has that same count, which stay whole on the slab but are arranged anew, and its energy is taken against the layer alone, as its own search arranged it, which needn't be the lowest way. What is added can squeeze the spectators into the rest of a small cell, which can cost more than on a wide face at this coverage. Only a metal atom that is added, bare or in a complex, may bond to spectators, and not if one of its ligands is their like. Any other bond to one counts as another species, and so as another step. Whether such a layer would form, or last at a process's temperature, isn't tested here. Each reactant and product is at its lowest found, in a cell of its own with the whole layer.", "the_layer_alone_in_rev-vdW-DF2": {"copies_by_their_bonds": {"P to 2 Mo": 4}}, "search": "The learned potential PET-MAD began 18 scans and 40 guesses with the bonds half made, tried tops in 64 further arrangements of the spectators, and refined the lowest. DFT tried 3 of its lowest paths, and a lower one may exist. Moves between sites, of the spectators too, are taken to be faster than the step.", "known_errors": ["Against 15 barriers of small molecules on Ru, Rh, Ir and NiAl, derived from measurements (three are those of functionals that match molecular beams, one of them RPBE), the mean absolute error was 0.41 eV (46% of the mean size) in rev-vdW-DF2, 0.50 (55%) in r²SCAN+rVV10, 0.35 (39%) in optB88-vdW and 0.16 (18%) in RPBE. On average rev-vdW-DF2 put the 7 from the gas 0.56 eV (77%) too low, the 5 splittings on the surface 0.29 eV (31%) too low and the 3 recombinations 0.28 eV (22%) too high. In rev-vdW-DF2, 29 differences between them of over 0.2 eV (0.87 on average) were 58% off, and 86% had the right sign. So rev-vdW-DF2 missed our pass mark (0.2 eV and 25%, with differences under 50% off and 85% right in sign). RPBE met it. Trends between faces are barely tested. No measured case had a halogen, a precursor or a large ligand, or was on Mo or a silicide.", "That check is of clean faces. Among spectators only two values were checked, water's binding among O on Ru and CO's barrier to burning among O on Rh (with 0.44 of a layer, against the measured 0.5), and the mean absolute error was 0.18 eV (20% of the mean size) in rev-vdW-DF2, 0.33 (37%) in r²SCAN+rVV10, 0.18 (21%) in optB88-vdW and 0.27 (30%) in RPBE. These are too few for a pass.", "A lower arrangement may exist. A fragment that is no step's reactant has seldom had such a start.", "Of 161 random states and tops on covered faces, a search twice as long from another seed found one lower by over 0.1 eV for 29 (18%), by 1.12 eV at most, and only a higher one for 25. It found one for 1 of the 2 that had none.", "In 14 random cases with no spin in the narrower cells, VASP's r²SCAN+rVV10 gave the saddles' heights over their two ends within 0.008 eV of this program's on average (1.0% of their mean size), and 0.04 eV at worst."], "outcome": "The top is a saddle that was converged on DFT's forces, with a negative curvature along its mode. DFT relaxations from its two sides gave the structures before and after it. Those could stop at 0.05 eV/Å, so either may be a shelf and no true minimum.", "top_above_the_reactants_eV": {"covered": {"rev-vdW-DF2": 0.44, "r²SCAN+rVV10": 0.35, "optB88-vdW": 0.51, "RPBE": 0.63, "range": "0.28 eV, 58% of their mean size (0.16 eV without RPBE)"}, "clean": {"rev-vdW-DF2": 0.28, "r²SCAN+rVV10": 0.29, "optB88-vdW": 0.3, "RPBE": 0.37}}, "top_above_the_free_molecule_eV": {"covered": {"rev-vdW-DF2": -0.95, "r²SCAN+rVV10": -1.12, "optB88-vdW": -1.04, "RPBE": 0.42, "range": "1.54 eV, 175% of their mean size (0.17 eV without RPBE)", "signs": "differ, but only by RPBE's"}, "clean": {"rev-vdW-DF2": -0.75, "r²SCAN+rVV10": -0.9, "optB88-vdW": -0.78, "RPBE": 0.24}}, "rise_of_the_top_from_the_clean_face_eV": {"rev-vdW-DF2": -0.2, "r²SCAN+rVV10": -0.21, "optB88-vdW": -0.26, "RPBE": 0.19, "range": "0.45 eV, 209% of their mean size (0.06 eV without RPBE)", "signs": "differ, but only by RPBE's"}, "rates": {"about": "By transition-state theory, at kT/h over the highest in free energy of the top and the two sides, with no tunnelling, diffusion or count of equivalent paths. Where two fragments meet, a constant is per site, and is to be multiplied by both coverages. The adsorbate's atoms vibrate harmonically on a rigid slab, with imaginary modes and those under 50 cm⁻¹ raised to that, which understates the entropy of what is loosely bound. They leave out the layer's own vibrations and the entropy of its arrangements. The products apart have no energy here, so no rise to them is counted.", "°C": [200, 300, 400], "forward": {"rev-vdW-DF2_zero_point_change_to_the_top_eV": -0.2, "rev-vdW-DF2_prefactor_over_the_top_at_300_°C_per_s": "4.4e+12", "log10_rate_constant_per_s": {"rev-vdW-DF2": [10.0, 10.5, 10.9], "r²SCAN+rVV10": [10.9, 11.3, 11.5], "optB88-vdW": [9.3, 9.9, 10.4], "RPBE": [7.9, 8.8, 9.4], "range": [3.0, 2.5, 2.1], "range_without_RPBE": [1.6, 1.4, 1.1]}}, "from_the_gas": {"about": "Of an ideal gas that is trapped at every collision, and then either leaves or takes this step, on 15 sites a nm². It assumes a free way to where the path begins, which may be a ready hole in the layer, so the real chance may be orders of magnitude lower.", "collisions_per_site_and_s_at_10_Pa": [10000.0, 9500.0, 8700.0], "log10_chance_per_collision_if_the_way_in_is_free": {"rev-vdW-DF2": [0.0, 0.0, 0.0], "r²SCAN+rVV10": [0.0, 0.0, 0.0], "optB88-vdW": [0.0, 0.0, 0.0], "RPBE": [-8.1, -7.4, -6.9], "range": [8.1, 7.4, 6.9], "range_without_RPBE": [0.0, 0.0, 0.0]}}}, "in_rev-vdW-DF2": {"apart": {"CH3CH(CH3)OH*": "O to 2 Mo", "H*": "H to 3 Mo"}, "along_the_path": {"before": {"eV_against_the_top_on_the_structures_mesh": -0.35, "parting_O11–H12_Å": 0.99, "bonded": "O to 2 Mo"}, "top": {"eV_against_the_top_on_the_structures_mesh": 0.0, "parting_O11–H12_Å": 1.27, "bonded": "O to 2 Mo; H to 1 Mo"}, "after": {"eV_against_the_top_on_the_structures_mesh": -1.62, "parting_O11–H12_Å": 2.72, "bonded": "O to 3 Mo; H to 3 Mo"}}, "at_the_top": {"bonds_to_the_slab_Å": {"O11–Mo(s)": [2.21, 2.25], "H12–Mo(s)": [2.14]}, "own_bonds_Å": {"C1–C5": 1.51, "C5–C7": 1.51, "C5–O11": 1.49}, "bader_charge_e": -0.33, "bader_charges_e": {"C1": 0.02, "C5": 0.39, "C7": 0.01, "O11": -1.06}, "work_function_eV": {"the_layer_alone": 5.43, "with_it": 5.06}, "wavenumbers_cm-1": "1364i 83 94 133 153 194 237 240 296 387 433 503 644 736 872 907 915 1044 1115 1145 1173 1296 1320 1338 1367 1407 1417 1438 1446 2879 2960 2970 2983 3006 3037 3065", "to_the_nearest_spectators_Å": ["H2–F(l) 2.27", "H3–F(l) 2.56", "H6–F(l) 2.62"], "structure_Å": "C1 0.00 0.00 3.85; H2 -0.93 -0.23 3.31; H3 0.12 1.09 3.91; H4 -0.09 -0.40 4.87; C5 1.19 -0.64 3.16; H6 2.13 -0.24 3.57; C7 1.20 -2.15 3.19; H8 2.14 -2.56 2.77; H9 1.11 -2.52 4.22; H10 0.34 -2.56 2.62; O11 1.19 -0.20 1.73; H12 0.75 0.95 1.43; Mo(s) -0.20 -0.41 -0.02; Mo(s) 2.57 -0.50 0.03; Mo(s) 1.69 2.24 0.00; F(l) -2.20 -2.11 3.33; F(l) -1.42 2.92 3.00; F(l) 4.54 -1.23 3.27"}}, "doubts": ["The barrier to getting through the layer from the gas has no estimate here, and may be what limits this step."], "run_times": ["a search for a fragment's layers with the learned potential PET-MAD (100 atoms): 1,724 s on 16 vCPUs (AMD EPYC).", "anneals by molecular dynamics, and relaxations with a learned potential, and not DFT (80 atoms): 136 s on one shared H100.", "relaxations with a learned potential, and not DFT (80 atoms): 2 s on one shared H100.", "rev-vdW-DF2 relaxation of a slab in our DFT code, 4 runs (80 atoms): 126 to 213 s each on 16 vCPUs (AMD EPYC).", "rev-vdW-DF2 single point on a slab in our DFT code, with a search for lower electronic states, 4 runs (80 to 92 atoms): 33 to 1,308 s each on 16 vCPUs (AMD EPYC, Intel Xeon).", "a search for a fragment's poses with the learned potential PET-MAD (76 atoms): 435 s on 16 vCPUs (AMD EPYC).", "a search for a step's saddles with the learned potential PET-MAD, 2 runs (76 to 92 atoms): 920 to 2,111 s each on 16 vCPUs (AMD EPYC, Intel Xeon).", "a search for a fragment's poses among spectators with the learned potential PET-MAD (92 atoms): 564 s on 16 vCPUs (AMD EPYC).", "rev-vdW-DF2 search for a saddle and its ends in our DFT code, with the learned potential PET-MAD choosing the steps (92 atoms): 1,207 s on 16 vCPUs (AMD EPYC).", "r²SCAN+rVV10 single point on a slab in our DFT code, with a search for lower electronic states, 2 runs (80 to 92 atoms): 147 to 241 s each on 16 vCPUs (AMD EPYC).", "optB88-vdW single point on a slab in our DFT code, with a search for lower electronic states, 2 runs (80 to 92 atoms): 75 to 77 s each on 16 vCPUs (AMD EPYC, Intel Xeon).", "RPBE single point on a slab in our DFT code, with a search for lower electronic states, 2 runs (80 to 92 atoms): 65 to 83 s each on 16 vCPUs (AMD EPYC).", "rev-vdW-DF2 force constants of an adsorbate by finite differences in our DFT code, 2 runs (92 atoms): 677 to 1,327 s each on 16 vCPUs (AMD EPYC, Intel Xeon)."]}